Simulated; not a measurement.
{"what": "The passage of one Ni atom through monolayer 1T-PtS₂ with one S vacancy in the upper face.", "series": ["Metals through monolayer 1T-PtS₂ with one S vacancy in the upper face (the metal changes)", "Ni through openings in monolayer 1T-PtS₂ (the opening changes)", "Ni through sheets with one chalcogen vacancy in the upper face (the sheet changes)"], "method": "Plane-wave PAW DFT in our DFT code, with a smooth cutoff about 570 eV, Gaussian smearing of 0.01 eV, a dipole correction and a search for lower electronic states at each minimum and top. Structures, and every value that names no other method, are from r²SCAN+rVV10 on Γ alone, at its own lattice constant. The values of HSE06+rVV10, rev-vdW-DF2, RPBE are single points at those structures, and not their own minima or saddles. HSE06's rVV10 has our DFT code's own fitted damping. RPBE has no dispersion. Each value under energies includes the change that r²SCAN+rVV10 gave on a Γ-centred 3×3 k-mesh. The periodic cell is neutral, with one guest, and the sheet free-standing, with no substrate, metal film or field. Energies are static, with no zero-point or thermal terms, and with collinear spin and no spin–orbit coupling.", "search": "The learned potential PET-MAD-S 1.6 proposed the structures: it dropped the atom on up to ten spots of each face (or of one, where they're alike) and put it at 16 random places in the sheet, all within 2.6 Å of the defect's middle, and relaxed 14 ways through, of which 2 had their minima relaxed in DFT. The minima and tops given here were then relaxed in r²SCAN+rVV10, with every atom free and the cell fixed, the tops by a climbing elastic band. The atom was also dropped into the widest channel in r²SCAN+rVV10 itself. The path is the lowest over all those hops, which may be joined through copies by symmetry. Hops that looked far lower than the highest weren't climbed. No path was tried on which the atom stays behind in place of one of the sheet's, so a lower route may exist.", "lab_check": "The barriers are unchecked, as we found no measured one for a metal's passage through a known opening. Against related measurements, mostly on supported sheets or bulk crystals, r²SCAN+rVV10 missed two of our marks. Taking a top under the free atom's energy plus 0.3 eV as passable, it gave 4 of 5 reported outcomes (3 of them inferred with DFT's help), but not the only one that was blocked, Au at bilayer silica. For K on graphene it gave a binding 46% (0.46 eV) stronger, and a height just over 7% lower, than those on graphite, against marks of 25% and 7%. It met our marks on 6 bond lengths in graphene's holes (1.2% off on average; 4 are EXAFS fits of N-doped carbon powders) and on adatoms' sites and magnetism (5 of 6 right, but not Co's site).", "known_errors": "The search can miss a lower path or minimum. A second one, with other random starts and twice the effort, moved 5 of 58 random cases' barriers by over 0.1 eV: one down by 0.4 eV (53%), and four up by 8 to 14%. Another learned potential led DFT to a barrier over 0.1 eV lower in 2 of 27 (by 4 to 5%), and to such a deeper minimum in 1 of 28 (by 7% of its binding). Cells about twice as large moved 10 barriers by 0.05 eV on average (1.5% of their mean, but 45% of the smallest), and their binding energies by up to 7%, though the cases that depend most on the k-mesh weren't among them. In 4 cases VASP, on the same structures, differed by up to 0.02 eV in the barrier (at most 8%) and up to 0.13 eV in the binding energy (29% of that one).", "definitions": "A minimum counts if the guest has pulled none of the sheet's atoms from its place and lies within 3.4 Å of the defect's axis, or else only where no other was found. A landing is the lowest such one that an atom dropped from that side relaxed into, which can lie within the sheet, or at which the proposed paths stopped at over 1.8 Å from the middle on that side, if the way from there has the same top. A barrier is the path's top over that landing, so it leaves out the energy to get away again afterwards. The binding energy is the free atom's and the empty sheet's, less that of the deepest minimum that counts, which needn't lie on the path. A height is over the sheet's middle plane, as that lies about the atom. The solid metal is fcc Ni.", "empty_sheet": {"cell": "Pt16S31", "unstrained_lattice_constant_A": 3.524, "faces_are_alike": false, "widest_straight_channel_radius_to_the_nuclei_A": 1.98, "cell_moment_muB": {"r²SCAN+rVV10": 0.0, "HSE06+rVV10": 0.0, "rev-vdW-DF2": 0.0, "RPBE": 0.0}, "highest_filled_and_lowest_empty_level_from_the_upper_vacuum_eV": {"r²SCAN+rVV10": [-6.29, -5.02], "HSE06+rVV10": [-6.51, -4.86]}, "about": "This is the lowest form that was found from starts near the plain cut. One whose atoms have hopped to other sites could be lower.", "largest_move_as_the_opening_relaxed_A": 0.09}, "free_atom_moment_muB": {"r²SCAN+rVV10": 2.0, "HSE06+rVV10": 2.0, "rev-vdW-DF2": 2.0, "RPBE": 2.0}, "outcome": "In r²SCAN+rVV10 the cell's moment is 0 μB at the upper landing and 2 at the top, so the barrier assumes that the spin changes freely on the way.", "energies": {"barrier_from_above_eV": {"r²SCAN+rVV10": 2.33, "HSE06+rVV10": 2.4, "rev-vdW-DF2": 2.38, "RPBE": 2.38}, "barrier_from_below_eV": {"r²SCAN+rVV10": 1.3, "HSE06+rVV10": 1.6, "rev-vdW-DF2": 1.28, "RPBE": 1.47}, "binding_energy_eV": {"r²SCAN+rVV10": 4.56, "HSE06+rVV10": 3.9, "rev-vdW-DF2": 4.56, "RPBE": 3.69}, "top_over_the_free_atom_eV": {"r²SCAN+rVV10": -2.24, "HSE06+rVV10": -1.5, "rev-vdW-DF2": -2.18, "RPBE": -1.31}, "deepest_minimum_over_the_solid_metal_eV": {"r²SCAN+rVV10": 0.28}, "top_over_the_solid_metal_eV": {"r²SCAN+rVV10": 2.61}, "deepest_minimum_over_an_adatom_on_the_perfect_sheet_eV": {"r²SCAN+rVV10": -1.64, "HSE06+rVV10": -2.1, "rev-vdW-DF2": -1.39, "RPBE": -1.24}, "top_over_an_adatom_on_the_perfect_sheet_eV": {"r²SCAN+rVV10": 0.68, "HSE06+rVV10": 0.3, "rev-vdW-DF2": 0.99, "RPBE": 1.14}}, "agreement": {"barrier_from_above": "The 4 functionals span 0.07 eV (3% of r²SCAN+rVV10's value), and agree on the sign.", "binding_energy": "The 4 functionals span 0.87 eV (19% of r²SCAN+rVV10's value), and agree on the sign.", "top_over_the_free_atom": "The 4 functionals span 0.93 eV (42% of r²SCAN+rVV10's value), and agree on the sign."}, "rates": {"about": "log₁₀ of the passages a second of an atom at the upper landing, by Arrhenius's law with an assumed, and not calculated, attempt frequency of 10¹³ per second. It leaves out getting away on the far side, and the atom's leaving by easier ways.", "at_100_C": {"r²SCAN+rVV10": -18.5, "HSE06+rVV10": -19.4, "rev-vdW-DF2": -19.1, "RPBE": -19.1, "spread_in_decades": 0.9}, "at_400_C": {"r²SCAN+rVV10": -4.4, "HSE06+rVV10": -5.0, "rev-vdW-DF2": -4.8, "RPBE": -4.8, "spread_in_decades": 0.5}}, "landing_from_above": {"height_A": 1.26, "nearest_neighbours_A": {"Pt": [2.39, 2.39, 2.39]}, "guest_hirshfeld_moment_muB": 0.0, "guest_bader_charge_e": 0.38, "largest_move_of_a_sheet_atom_A": 0.07, "cell_moment_muB": {"r²SCAN+rVV10": 0.0, "HSE06+rVV10": 0.0, "rev-vdW-DF2": 0.0, "RPBE": 0.0}, "highest_filled_and_lowest_empty_level_from_the_upper_vacuum_eV": {"r²SCAN+rVV10": [-6.38, -4.61], "HSE06+rVV10": [-6.75, -4.64]}}, "landing_from_below": {"height_A": -2.12, "nearest_neighbours_A": {"S": [2.15, 2.29, 2.33], "Pt": [2.44]}, "guest_hirshfeld_moment_muB": 1.2, "guest_bader_charge_e": 0.7, "sheet_bonds_opened": ["Pt–S from 2.40 to 3.31 Å"], "largest_move_of_a_sheet_atom_A": 0.58, "cell_moment_muB": {"r²SCAN+rVV10": 2.0, "HSE06+rVV10": 2.0, "rev-vdW-DF2": 0.0, "RPBE": 0.0}, "highest_filled_and_lowest_empty_level_from_the_upper_vacuum_eV": {"r²SCAN+rVV10": [-5.81, -5.56], "HSE06+rVV10": [-6.12, -5.15]}}, "top_of_the_path": {"height_A": 0.02, "nearest_neighbours_A": {"S": [2.15, 2.17, 2.31], "Pt": [2.42, 2.53]}, "guest_hirshfeld_moment_muB": 0.98, "guest_bader_charge_e": 0.64, "sheet_bonds_opened": ["Pt–S from 2.40 to 4.16 Å", "Pt–S from 2.39 to 3.55 Å"], "sheet_bonds_made": ["Pt–Pt from 3.43 to 2.69 Å", "Pt–Pt from 3.43 to 2.61 Å"], "largest_move_of_a_sheet_atom_A": 1.33, "cell_moment_muB": {"r²SCAN+rVV10": 2.0, "HSE06+rVV10": 2.0, "rev-vdW-DF2": 0.0, "RPBE": 0.0}, "highest_filled_and_lowest_empty_level_from_the_upper_vacuum_eV": {"r²SCAN+rVV10": [-5.92, -5.49], "HSE06+rVV10": [-6.28, -5.15]}, "energy_of_bending_the_sheet_alone_eV": 3.8}, "path": {"about": "From above to below, in r²SCAN+rVV10, without the finer mesh. Energies count from the landing from above, and the images' include the smearing's entropy.", "steps": [{"minimum_eV": 0.0, "height_A": 1.26, "nearest_neighbours_A": {"Pt": [2.39, 2.39, 2.39]}}, {"hop": "climbed", "top_eV": 2.1, "images_height_A": [1.26, 1.39, 1.8, 2.16, 2.37, 2.38], "images_eV": [0.0, 0.36, 1.67, 2.13, 1.94, 1.79], "images_cell_moment_muB": [0, 0, 0, 0, 0, 0]}, {"minimum_eV": 1.79, "height_A": 2.38, "nearest_neighbours_A": {"S": [2.05, 2.05], "Pt": [2.61]}}, {"hop": "climbed", "top_eV": 1.8, "images_height_A": [2.38, 2.33, 1.9, 1.48, 1.18], "images_eV": [1.79, 1.8, 1.63, 1.61, 1.41], "images_cell_moment_muB": [0.0, 0.0, 0.0, 2.0, 2.0]}, {"minimum_eV": 1.41, "height_A": 1.18, "nearest_neighbours_A": {"S": [2.17, 2.17, 2.4], "Pt": [2.46]}}, {"hop": "climbed", "top_eV": 2.28, "images_height_A": [1.18, 0.87, 0.54, 0.37, 0.02, -0.61, -1.19, -1.58], "images_eV": [1.41, 1.55, 1.85, 2.0, 2.28, 1.79, 1.44, 1.3], "images_cell_moment_muB": [2.0, 2.0, 2.0, 2.0, 2.0, 2.0, 2.0, 2.0]}, {"minimum_eV": 1.3, "height_A": -1.58, "nearest_neighbours_A": {"S": [2.11, 2.22, 2.43], "Pt": [2.5, 2.65]}}, {"hop": "climbed", "top_eV": 1.34, "images_height_A": [-1.58, -1.78, -1.97, -2.08, -2.12], "images_eV": [1.3, 1.34, 1.3, 1.19, 1.09], "images_cell_moment_muB": [2.0, 2.0, 2.0, 2.0, 2.0]}, {"minimum_eV": 1.09, "height_A": -2.12, "nearest_neighbours_A": {"S": [2.15, 2.29, 2.33], "Pt": [2.44]}}], "crosses_this_far_from_the_axis_A": 3.1, "higher_paths_tops_eV": [2.36]}, "structures": {"about": "Cartesian positions in Å, from r²SCAN+rVV10, of the guest and of 24 of the sheet's atoms about its way.", "cell": [[14.094, 0.0, 0.0], [-7.047, 12.206, 0.0], [0.0, 0.0, 16.0]], "empty": ["Pt -1.71 0.99 -0.07", "S -1.75 -1.01 -1.29", "Pt -3.51 4.05 0.02", "S -1.72 3.00 1.23", "S -3.53 2.04 -1.23", "Pt 0.00 -1.98 -0.07", "S 1.73 -2.99 1.23", "S 0.00 -4.08 -1.23", "Pt 1.71 0.99 -0.07", "S 3.46 -0.01 1.23", "S 1.75 -1.01 -1.29", "Pt 0.00 4.06 -0.02", "S 1.72 3.00 1.23", "S 0.00 2.02 -1.29", "S -1.77 5.08 -1.25", "S 3.53 2.04 -1.23", "S -5.28 -3.05 1.24", "Pt -5.26 1.01 0.02", "S -3.46 -0.01 1.23", "S -5.28 -1.01 -1.25", "S -5.27 3.05 1.29", "Pt -3.51 -2.03 -0.02", "S -1.73 -2.99 1.23", "S -3.51 -4.07 -1.25"], "landing_from_above": ["Ni 0.00 0.00 1.23", "Pt -1.74 1.01 -0.06", "S -1.76 -1.01 -1.28", "Pt -3.52 4.06 0.02", "S -1.74 3.01 1.24", "S -3.58 2.07 -1.26", "Pt 0.00 -2.01 -0.06", "S 1.74 -3.01 1.24", "S 0.00 -4.14 -1.26", "Pt 1.74 1.01 -0.06", "S 3.48 0.00 1.24", "S 1.76 -1.01 -1.28", "Pt 0.00 4.06 -0.01", "S 1.74 3.01 1.24", "S 0.00 2.03 -1.28", "S -1.77 5.08 -1.24", "S 3.58 2.07 -1.26", "S -5.28 -3.05 1.25", "Pt -5.28 1.02 0.02", "S -3.48 0.00 1.24", "S -5.29 -1.01 -1.24", "S -5.28 3.05 1.28", "Pt -3.52 -2.03 -0.01", "S -1.74 -3.01 1.24", "S -3.52 -4.07 -1.24"], "landing_from_below": ["Ni -2.06 1.20 -2.03", "Pt -1.60 0.92 0.36", "S -1.75 -0.91 -1.19", "Pt -3.53 4.05 -0.08", "S -1.80 3.04 1.26", "S -3.90 2.22 -1.63", "Pt 0.05 -1.99 -0.06", "S 1.75 -3.01 1.23", "S 0.00 -4.10 -1.26", "Pt 1.78 0.96 -0.02", "S 3.51 -0.03 1.26", "S 1.80 -1.02 -1.26", "Pt -0.01 4.05 0.02", "S 1.74 2.99 1.27", "S -0.04 1.94 -1.13", "S -1.74 5.07 -1.27", "S 3.58 2.05 -1.23", "S -5.25 -3.05 1.24", "Pt -5.29 1.03 -0.06", "S -3.53 0.02 1.28", "S -5.28 -1.02 -1.26", "S -5.28 3.05 1.19", "Pt -3.52 -2.00 0.00", "S -1.72 -2.98 1.24", "S -3.51 -4.05 -1.24"], "top_of_the_path": ["Ni -2.89 1.15 0.09", "Pt -0.57 0.63 0.51", "S -1.89 -0.83 -1.05", "Pt -3.56 4.04 -0.04", "S -1.73 2.83 1.16", "S -3.85 2.19 -1.52", "Pt -0.02 -1.94 -0.08", "S 1.73 -2.97 1.21", "S 0.00 -4.07 -1.22", "Pt 1.92 1.06 -0.17", "S 3.52 0.01 1.20", "S 1.78 -1.01 -1.32", "Pt 0.00 4.01 -0.07", "S 1.81 3.03 1.16", "S 0.06 1.93 -1.22", "S -1.78 5.04 -1.28", "S 3.69 2.12 -1.36", "S -5.35 -3.11 1.28", "Pt -5.42 1.02 0.02", "S -3.87 -0.13 1.55", "S -5.35 -1.03 -1.20", "S -5.34 3.07 1.24", "Pt -3.59 -2.00 0.10", "S -1.74 -2.96 1.27", "S -3.53 -4.00 -1.22"]}, "run_times": ["relaxation with r²SCAN+rVV10 in our DFT code (3 atoms): 8 s on 8 vCPUs (AMD EPYC).", "starting structures, relaxed by the learned potential PET-MAD-S 1.6 (47 atoms): 30 s on 4 vCPUs (AMD EPYC).", "r²SCAN+rVV10 relaxations in our DFT code, with searches for lower electronic states, 31 runs (47 to 48 atoms): 68 to 734 s each on 16 vCPUs (AMD EPYC, Intel Xeon).", "a search for resting places and paths, by the learned potential PET-MAD-S 1.6 (48 atoms): 744 s on 8 vCPUs (AMD EPYC).", "r²SCAN+rVV10 climbing elastic band in our DFT code, with a search for lower electronic states at its top, 9 runs (48 atoms): 344 to 2,042 s each on 16 vCPUs (AMD EPYC).", "single points in our DFT code, with searches for lower electronic states, by r²SCAN+rVV10, rev-vdW-DF2, RPBE, 5 runs (1 to 48 atoms): 293 to 1,727 s each on 16 vCPUs (AMD EPYC, Intel Xeon).", "HSE06+rVV10 single point in our DFT code, started from r²SCAN+rVV10's, with searches for lower electronic states, 5 runs (1 to 48 atoms): 28 to 51 s each on one H200.", "single points in our DFT code, with searches for lower electronic states, by r²SCAN+rVV10 (47 atoms): 313 s on 16 vCPUs (AMD EPYC).", "r²SCAN+rVV10 relaxation of the solid metal in our DFT code (1 atoms): 24 s on 8 vCPUs (AMD EPYC)."]}